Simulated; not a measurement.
{"formula": "ScMgBi2", "space_group": "R3m", "property": "relaxed structure and formation energy", "method": {"name": "r²SCAN+rVV10", "program": "dft"}, "notes": ["A learned potential took the relaxation's first steps, and DFT finished it. No distortion of lower symmetry was looked for, except any that an order of spins or orbitals brings, so the crystal may be unstable against one.", "The values with spin–orbit coupling rest on a further run, with no atom moved. All the others leave it out.", "The hull is built from a list of measured and predicted phases of these elements, in the same method. Most of those were relaxed by a learned potential and then loosely by DFT, which in a few left the potential's cell as it was.", "In our tests the cohesive energies of 22 transition metals missed by 0.4 eV per atom on average, and a compound carries its elements' errors in proportion.", "Without spin–orbit coupling, which lowers free atoms of Tl, Pb, Bi and Po, the cohesive energy is too high.", "The states at the Fermi level are averaged over about 0.1 eV.", "A label such as Bi1 counts that element's sites, in the structure's order.", "The formation energy is relative to hcp Sc (ferromagnetic in r²SCAN+rVV10, unlike the real metal; the moments lower that metal by about 40 meV per Sc atom), hcp Mg and rhombohedral Bi.", "Our list of phases has no other structure of this formula, so none was compared."], "values": {"formation_energy_eV_per_atom": -0.443, "energy_above_hull_meV_per_atom": 118, "cohesive_energy_eV_per_atom": 3.22, "band_gap_eV": 0.0, "states_at_fermi_level_per_eV_per_atom": 0.49, "unenhanced_sommerfeld_coefficient_mJ_per_K2_per_mol_of_atoms": 1.14, "density_g_per_cm3": 7.27, "volume_Å3_per_atom": 27.84, "magnetic_order": "none", "formation_energy_with_spin_orbit_eV_per_atom": -0.434, "band_gap_with_spin_orbit_eV": 0.0, "states_at_fermi_level_with_spin_orbit_per_eV_per_atom": 0.44, "dimensions_of_bonding": 3, "is_polar": true, "nearest_neighbours_Å": {"Sc–Bi": 2.99, "Mg–Bi": 3.04}, "neighbours": {"Sc": "6 Bi (3 at 2.99 and 3 at 3.00 Å) and 1 Mg at 3.39 Å", "Mg": "6 Bi (3 at 3.04 and 3 at 3.11 Å) and 1 Sc at 3.39 Å", "Bi1": "3 Sc at 3.00 Å, 3 Mg at 3.11 Å and 1 Bi at 3.47 Å", "Bi2": "3 Sc at 2.99 Å, 3 Mg at 3.04 Å and 1 Bi at 3.47 Å"}, "lowest_mixture_of_other_formulas": [{"formula": "ScBi", "space_group": "P6_3/mmc", "share_of_atoms": 0.5, "formation_energy_eV_per_atom": -0.864, "structure_is_from": "our own calculations"}, {"formula": "Mg3Bi2", "space_group": "P-3m1", "share_of_atoms": 0.417, "formation_energy_eV_per_atom": -0.31, "structure_is_from": "the Materials Project"}, {"formula": "Bi", "share_of_atoms": 0.083}], "energy_above_that_mixture_meV_per_atom": 118}, "structure": {"cell": {"a": 4.399, "c": 19.93}, "sites": [["Sc", "3a", 0, 0, 0], ["Mg", "3a", 0, 0, 0.1701], ["Bi", "3a", 0, 0, 0.4136], ["Bi", "3a", 0, 0, 0.5877]], "relaxed_in": "r²SCAN+rVV10", "before_relaxation": {"source": "a calculated one from the Alexandria database", "space_group": "R3m", "cell": {"a": 4.461, "c": 20.065}, "sites": [["Sc", "3a", 0, 0, 0], ["Mg", "3a", 0, 0, 0.1695], ["Bi", "3a", 0, 0, 0.413], ["Bi", "3a", 0, 0, 0.5879]]}}, "notes_on_the_results": {"notes": ["No lower state came from starting with parallel or opposed spins."], "on_the_method": {"known_error": "On compounds with a large volume per atom in our tests, it missed measured formation enthalpies by 0.06 eV per atom and volumes by 1.7% on average. Its competing phases and elements may have used any of our builds. Put on one zero, their energies agreed within 0.13 meV per atom in nine of ten, but about one magnetic run in fifty ended in another state."}}, "run_times": {"relaxation_and_ground_state": ["The learned potential PET-MAD, first guess at the structure, which DFT may not use (4 atoms): 10 s on 4 vCPUs (AMD EPYC).", "r²SCAN+rVV10 single point, 7 runs: from 4 s (4 atoms, 392 k-points, light settings) to 10 s (8 atoms, 169 k-points, spin-polarised, light settings) on 4 vCPUs, summing to 49 s.", "r²SCAN+rVV10 single point, 2 runs (8 atoms, spin-polarised, light settings): 6 s (160 k-points) and 8 s (196 k-points) on 16 vCPUs (AMD EPYC).", "r²SCAN+rVV10 relaxation (4 atoms, 392 k-points, 4 steps): 11 s on 4 vCPUs (AMD EPYC).", "r²SCAN+rVV10 relaxation (4 atoms, 2,048 k-points, 5 steps): 17 s on 16 vCPUs (Intel Xeon).", "r²SCAN+rVV10 single point with band energies (4 atoms, 450 k-points, bands at 213 k-points): 16 s on 4 vCPUs (AMD EPYC).", "r²SCAN+rVV10 single point with density of states (4 atoms, 1,323 k-points): 13 s on 4 vCPUs (AMD EPYC).", "r²SCAN+rVV10+SOC single point with density of states (4 atoms, 1,323 k-points): 16 s on 16 vCPUs (AMD EPYC).", "Together these used 19 vCPU-minutes."]}}